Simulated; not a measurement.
{"series": "Core levels after adsorption of the compounds MCl5 on bare C54-TiSi₂(001)", "what_changes": "the central atom M", "about": "These values are gathered from the members' own records, and the series may have further members that aren't given here. A pair of members is compared in the methods that have both. The methods disagree on it if two put it in opposite orders, each by more than any stated margin, and it's otherwise too close to tell if one is within that margin. Signs are counted likewise. A percentage is null where the mean size is within the margin. Agreement between methods doesn't show that they're right.", "quantities": [{"quantity": "Cl 2p3/2 binding energy from the Fermi level, in eV", "methods_and_checks": ["Plane-wave PAW DFT in VASP 6.6.1, as the difference of total energies with and without a core hole, corrected on a surface for the hole's periodic images. Each functional takes the same structure, which r²SCAN+rVV10 in our DFT code relaxed, mostly from a learned potential's proposal. Each element's binding energies are tied to one measured line, so the functionals' agreement on their size shows little, and it's their changes between members that test them. The runs have a frozen core, and on our test molecules r²SCAN's 2p shifts of Al, Si, P and S were on average 6 to 7% larger than all-electron PySCF's, by up to 0.6 eV, and some metals' were off by as large a share or more. A small shift whose initial- and final-state parts nearly cancel can be off by a larger one. A member with unlike atoms of an element gives the sort that its note names. Unless the quantity names an element, that atom can be of another element from one member to the next, as the one that binds comes first. Outside metals each face has its own zero, its vacuum level, so a change of binding energy between faces includes that of their potentials, and spectra wouldn't show it as it stands. Members can differ in their site and coverage, and their own records have the known errors."], "members": [{"member": "MoCl5", "note": "2p3/2 of Cl in MoCl5, bonded to Mo, and to Ti of the surface; its sort is unchecked against measurements", "r²SCAN": 198.55, "RPBE": 198.56, "PBEsol": 198.64}, {"member": "TaCl5", "note": "2p3/2 of Cl in TaCl5, bonded to Ta, and to Ti of the surface; its sort is unchecked against measurements", "r²SCAN": 198.62, "RPBE": 198.63, "PBEsol": 198.7}, {"member": "WCl5", "note": "2p3/2 of Cl in WCl5, bonded to W, and to Ti of the surface; its sort is unchecked against measurements", "r²SCAN": 198.65, "RPBE": 198.7, "PBEsol": 198.78}], "agreement": {"margin": 0.1, "all methods": {"on_each_member's_sign": {"agree": 3, "disagree": 0}, "on_each_pair's_order": {"agree": 0, "disagree": 0, "too_close_to_tell": 3}}, "RPBE against r²SCAN": {"on_each_member's_sign": {"agree": 3, "disagree": 0}, "on_each_pair's_order": {"agree": 0, "disagree": 0, "too_close_to_tell": 3}, "mean_difference": 0.0233, "mean_absolute_difference_as_percent_of_the_mean_size": 0.0, "mean_absolute_difference_in_changes_between_members_as_percent_of_their_mean_size": null}, "PBEsol against r²SCAN": {"on_each_member's_sign": {"agree": 3, "disagree": 0}, "on_each_pair's_order": {"agree": 0, "disagree": 0, "too_close_to_tell": 3}, "mean_difference": 0.1, "mean_absolute_difference_as_percent_of_the_mean_size": 0.1, "mean_absolute_difference_in_changes_between_members_as_percent_of_their_mean_size": null}}}, {"quantity": "shift from the substrate's own line, of a surface atom that the species has changed, in eV", "methods_and_checks": ["Plane-wave PAW DFT in VASP 6.6.1, as the difference of total energies with and without a core hole, corrected on a surface for the hole's periodic images. Each functional takes the same structure, which r²SCAN+rVV10 in our DFT code relaxed, mostly from a learned potential's proposal. Each element's binding energies are tied to one measured line, so the functionals' agreement on their size shows little, and it's their changes between members that test them. The runs have a frozen core, and on our test molecules r²SCAN's 2p shifts of Al, Si, P and S were on average 6 to 7% larger than all-electron PySCF's, by up to 0.6 eV, and some metals' were off by as large a share or more. A small shift whose initial- and final-state parts nearly cancel can be off by a larger one. A member with unlike atoms of an element gives the sort that its note names. Unless the quantity names an element, that atom can be of another element from one member to the next, as the one that binds comes first. Outside metals each face has its own zero, its vacuum level, so a change of binding energy between faces includes that of their potentials, and spectra wouldn't show it as it stands. Members can differ in their site and coverage, and their own records have the known errors."], "members": [{"note": "2p3/2 of surface Ti bonded to 8 Si, and to Cl and Mo of the species; its own record has a doubt; its sort is unchecked against measurements", "RPBE": 0.63, "PBEsol": 0.63}, {"note": "2p3/2 of surface Ti bonded to 8 Si, and to Cl and Ta of the species; its sort is unchecked against measurements", "r²SCAN": 0.62, "RPBE": 0.56, "PBEsol": 0.56}]}]}